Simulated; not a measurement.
{"formula": "AgScO2", "space_group": "P6_3/mmc", "property": "electronic permittivity and Born charges", "method": {"name": "HSE06 perturbation theory, with the ions held, on the structure from r²SCAN", "program": "dft", "known_error": "In our tests of HSE06 on 19 crystals without moments, the electronic permittivity was typically 2% from the measured one, and at worst 35% too low."}, "notes": ["The indices and the reflectance, at normal incidence, hold well below the gap and above the vibrations, and the polarisability is by Clausius and Mossotti's relation. A single permittivity is a mean over directions, and the single index and the reflectance follow from the mean electronic permittivity. The principal indices are listed lowest first, and the birefringence is their spread.", "Tensors have x along a and y in the plane of a and b, and a Born tensor is that of the atom at its site's listed position, with a row for each direction of the field.", "The structure's stability wasn't tested in HSE06.", "The remaining notes are on the crystal's structure and ground state.", "r²SCAN puts Cu's and Ag's filled d levels too high, so such a compound's gap is typically 0.8 to 1.5 eV too narrow, and can close."], "structure": {"cell": {"a": 3.204, "c": 12.401}, "sites": [["Ag", "2c", "1/3", "2/3", 0.25], ["Sc", "2a", 0, 0, 0], ["O", "4f", "1/3", "2/3", 0.0826]], "relaxed_in": "r²SCAN", "starting_structure": "a calculated one from the Materials Project"}, "values": {"electronic_permittivity": 4.8, "refractive_index": 2.19, "principal_refractive_indices": [2.136, 2.217, 2.217], "birefringence": 0.082, "reflectance_below_the_gap": 0.139, "electronic_polarisability_Å3_per_formula_unit": 7.35, "electronic_permittivity_tensor": [[4.92, 0, 0], [0, 4.92, 0], [0, 0, 4.56]], "born_charges_e": [{"site": "Ag", "mean": 0.98, "tensor": [[0.56, 0, 0], [0, 0.56, 0], [0, 0, 1.81]]}, {"site": "Sc", "mean": 3.82, "tensor": [[4.17, 0, 0], [0, 4.17, 0], [0, 0, 3.12]]}, {"site": "O", "mean": -2.4, "tensor": [[-2.37, 0, 0], [0, -2.37, 0], [0, 0, -2.46]]}]}, "ground_state": {"method": "r²SCAN", "program": "dft", "energy_above_hull_meV_per_atom": 0, "magnetic_order": "none"}, "run_times": {"this_property": ["HSE06 single point (8 atoms, 50 k-points): 7 s on 16 vCPUs (Intel Xeon).", "HSE06 DFPT permittivity and Born charges with their ground state (8 atoms, 50 k-points, further k-points of its own for the field's response): 33 s on 16 vCPUs (Intel Xeon).", "Together these used 11 vCPU-minutes."]}}